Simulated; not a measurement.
{"formula": "Mg6SnO8", "space_group": "Fm-3m", "property": "point defect", "of": {"defect": "Sb on Sn's site"}, "method": {"name": "r²SCAN supercell at one k-point, searched from several starting structures in PBEsol, relaxed in VASP, given its energies by single points in our DFT code, corrected for its size, and set against HSE06's band edges", "program": "VASP 6.6.1 for the supercells' structures, with our DFT code for their energies, our DFT code for the band edges and the permittivity, and pydefect 0.10.1 for the correction", "known_error": "Twenty donors' levels were 0.15 eV from measured ones on average, but the seven deeper than 0.1 eV were 0.4 off and the worst 1.4; formation energies were 0.5 eV off for Schottky and Frenkel pairs, nearly all in halides, and a like calculation of neutral oxygen vacancies was 0.8 eV off. All those tests but the oxygen vacancies' had VASP's energies for the supercells, and not our DFT code's. The cells weren't relaxed again in our DFT code, which would usually change the energies only slightly."}, "notes": ["Charges from +1 to −1 were calculated, in a supercell of 90 atoms whose images lie 10.5 Å apart. There, at one mean-value k-point, away from Γ, VASP relaxed ten defect structures with PBEsol, and then, with r²SCAN, the best at each charge that the defect held. A relaxation stops, often at its first step in the second functional, once it is predicted to gain under 4 meV more in the first or 8 meV in the second, and that gain is counted. One that runs out of steps may have up to 50 meV left. The size correction (after Kumagai and Oba) uses a static permittivity of 9.7.", "The remaining notes are on the crystal's structure and ground state.", "The gap in r²SCAN is typically 20 to 30% too narrow, by our tests."], "caution": "Some of these results are doubtful; see the notes after them.", "values": {"host_band_gap_eV": 5.57, "stable_charges": [1, 0], "further_charges_may_be_stable": true, "transition_levels": [{"charges": "+1/0", "above_valence_band_eV": null, "below_conduction_band_eV": null}], "formation_energy_with_fermi_level_at_valence_band_top_eV": {"+1": -3.4, "0": null, "-1": 7.16}, "formation_energy_with_fermi_level_in_mid_gap_eV": -0.61, "growth_for_these_energies": {"favours_the_defect": "most", "chemical_potentials_from_elements_at_0_K_eV": {"Sb": -0.41, "Sn": -1.27}, "in_equilibrium_with": ["the phases into which the crystal would decompose, in its place", "solid MgO from the Materials Project", "solid Mg₂SnO₄ from Alexandria", "solid Mg₄Sb₂O₉ from Alexandria", "solid MgSb₂O₄ from the Materials Project"]}, "unpaired_electrons": {"+1": 0, "0": 1}}, "structure": {"cell": {"a": 8.537}, "sites": [["Mg", "24d", 0, 0.25, 0.25], ["Sn", "4a", 0, 0, 0], ["O", "8c", 0.25, 0.25, 0.25], ["O", "24e", 0.2391, 0, 0]], "relaxed_in": "r²SCAN", "starting_structure": "a guess, made by putting other elements into a known structure and scaling its cell"}, "ground_state": {"method": "r²SCAN", "program": "our DFT code", "energy_above_hull_meV_per_atom": 64, "magnetic_order": "none"}, "notes_on_the_results": {"notes": ["The perfect crystal gains by a distortion that a defect or a carrier set off in another calculation, so it is probably unstable at 0 K, and these numbers are for the undistorted form.", "Aligned by the mean electrostatic potential, HSE06's valence-band top lies 0.78 eV below r²SCAN's, and its conduction-band bottom 0.13 eV above r²SCAN's, whose gap is 4.66 eV with the supercell's settings. These values leave out spin–orbit coupling, which hardly changes the ground state's gap. Unless it is said below, a deep level stays put while those edges move, so its depth changes by that edge's shift.", "The formation energies and levels are from single points in our DFT code with r²SCAN, at the same k-point, on the structures that VASP relaxed: the perfect cell's and the defect's at charges of +1, 0 and −1, and also as the trapped electron distorts it. The elements' energies are our DFT code's too, as the chemical potentials are. The structures, the spins, the orbitals that decide which states count and the relaxation that follows a capture are VASP's. So are r²SCAN's own gap and band edges above.", "It isn't known whether the defect can turn negative.", "At a charge of +1, it has 6 O at 1.98 Å, where Sn had 6 O at 2.04 Å. At a charge of 0 the defect has the localised electron. 31% of its orbital is on one Sb, with 64% in all on six O nearby. The Sb's 6 bonds to O, of 1.98 Å, lengthen by 0.11 Å.", "These energies put the crystal 64 meV per atom above its competing phases of other formulas, so it is taken as level with them, which narrows the chemical potentials' range or fixes them.", "The following capture's numbers are only for information, and aren't settled, since the energy of one of its two charges isn't. At a charge of 0 the defect can capture a hole from the valence-band top, which frees 4.43 eV. The atoms then move, by 1.2 amu^½ Å in mass-weighted distance, and give 1.58 eV to phonons, so the emission peaks at 2.85 eV. Of that relaxation, 0.45 eV is the correction for the cell's size, mostly for the ions' polarisation beyond it. The motion and its forces are only those within the cell. By the forces that set off that motion, the phonons' mean energy is 72 meV, and so the Huang–Rhys factor is 22. That makes the band 0.79 eV wide at half its height in the cold, and 0.84 eV at 300 K. The two states' parabolas cross 1.3 eV up, which is the classical barrier to capture without light. Any error in HSE06's gap passes into these energies.", "At a charge of 0 the electron is loosely trapped. In our tests such ones came out up to 1.1 eV deeper than in HSE06, so that charge's energy and levels aren't settled.", "These numbers aren't settled, and are only for information. With the Fermi level at the valence-band top, the formation energy came out at 1.03 eV at a charge of 0. A localised carrier's energy is from an orbital of the distorted cell without it, and moves with its band edge from r²SCAN to HSE06. Counted from the valence-band top, the runs put the level (+1/0) at 4.43 eV.", "O₂ is taken as no richer than at 1000 K and 1 bar, and all else is at 0 K. With the Fermi level less than 3.40 eV above the valence-band top its energy is below zero, so it would form until it had pushed the Fermi level back. No growth is in equilibrium with so unstable a crystal. Its own atoms' chemical potentials are on average 0.06 eV higher than those that are used, and one element's may be many times that, which would shift the formation energies, but not the levels.", "Only the nearest neighbours are listed, so longer bonds may be left out. HSE06 often makes so wide a gap too narrow, by a few tenths of an eV or, in the widest, by over 2 eV, so levels may lie further from one edge or both than is given, and one just inside the true gap may be missed. The edges' error also passes into the formation energies of charged states, and of those with a shallow or localised carrier."]}, "run_times": {"this_property": ["Our DFT code, HSE06 single point with band energies (15 atoms, 3×3×3 k-mesh, bands at 1 k-point): 12 s on 16 vCPUs (AMD EPYC).", "Our DFT code, r²SCAN single point with band energies (15 atoms, 5×5×5 k-mesh, bands at 4 k-points): 4 s on 4 vCPUs (AMD EPYC).", "Our DFT code, r²SCAN DFPT Γ-point phonons, permittivity and Born charges with their ground state (15 atoms, 4×4×4 k-mesh, further k-points of its own for the field's response): 16 s on 16 vCPUs (AMD EPYC).", "pydefect, finite-size charge corrections, 14 runs: 2 to 4 s each on 4 vCPUs (AMD EPYC), summing to 34 s.", "Our DFT code, r²SCAN single point, 5 runs (90 atoms, 1 k-point): from 15 s to 81 s (spin-polarised) on 4 vCPUs (Intel Xeon), summing to 3.9 min.", "Our DFT code, r²SCAN single point with band energies (15 atoms, 5×5×5 k-mesh, bands at 16 k-points): 12 s on 4 vCPUs (Intel Xeon).", "Its runs, timed or not, include those on the perfect crystal, and any on an element, but not those behind its hull of competing phases."]}}